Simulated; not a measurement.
{"formula": "K2SnS3", "space_group": "P-1", "property": "relaxed structure and formation energy", "method": {"name": "r²SCAN+rVV10", "program": "dft"}, "notes": ["A learned potential took the relaxation's first steps, and DFT finished it. No distortion of lower symmetry was looked for, except any that an order of spins or orbitals brings, so the crystal may be unstable against one.", "The values with spin–orbit coupling rest on a further run, with no atom moved. All the others leave it out.", "The hull is built from a list of measured and predicted phases of these elements, in the same method. Most of those were relaxed by a learned potential and then loosely by DFT, which in a few left the potential's cell as it was.", "A label such as K1 counts that element's sites, in the structure's order.", "The formation energy is relative to bcc K, grey Sn and orthorhombic S₈.", "The relaxed crystal is itself among the listed phases, one from the Materials Project.", "The gap in r²SCAN+rVV10 is typically 20 to 30% too narrow, by our tests."], "structure": {"cell": {"a": 6.647, "b": 7.378, "c": 8.154, "alpha": 75.6, "beta": 73.99, "gamma": 67.44}, "sites": [["K", "2i", 0.0909, 0.2087, 0.1239], ["K", "2i", 0.3611, 0.5329, 0.3073], ["Sn", "2i", 0.3501, 0.0658, 0.6941], ["S", "2i", 0.1471, 0.3993, 0.7179], ["S", "2i", 0.2751, 0.9433, 0.4671], ["S", "2i", 0.3667, 0.8156, 0.9368]], "relaxed_in": "r²SCAN+rVV10", "before_relaxation": {"source": "a calculated one from the Materials Project", "space_group": "P-1", "cell": {"a": 6.772, "b": 7.485, "c": 8.26, "alpha": 75.6, "beta": 73.06, "gamma": 66.94}, "sites": [["K", "2i", 0.0889, 0.2084, 0.1249], ["K", "2i", 0.3513, 0.5393, 0.3069], ["Sn", "2i", 0.3536, 0.0649, 0.6938], ["S", "2i", 0.1552, 0.3956, 0.7201], ["S", "2i", 0.273, 0.9532, 0.4684], ["S", "2i", 0.3658, 0.8179, 0.9329]]}}, "values": {"formation_energy_eV_per_atom": -1.103, "energy_above_hull_meV_per_atom": 0, "cohesive_energy_eV_per_atom": 3.53, "band_gap_eV": 2.74, "gap_is_direct": true, "least_direct_gap_eV": 2.74, "density_g_per_cm3": 2.78, "volume_Å3_per_atom": 29.19, "magnetic_order": "none", "formation_energy_with_spin_orbit_eV_per_atom": -1.101, "band_gap_with_spin_orbit_eV": 2.74, "least_direct_gap_with_spin_orbit_eV": 2.74, "dimensions_of_bonding": 3, "is_polar": false, "nearest_neighbours_Å": {"Sn–S": 2.34, "K–S": 3.12}, "neighbours": {"K1": "7 S at 3.12 to 3.75 Å and 1 Sn at 3.67 Å", "K2": "7 S at 3.22 to 3.78 Å [1 more S at 4.43 Å]", "Sn": "4 S (2 at 2.34, 1 at 2.46 and 1 at 2.49 Å) [SnS₄ tetrahedron, angles 93 to 121°]", "S1": "1 Sn at 2.34 Å and 5 K at 3.12 to 3.44 Å", "S2": "2 Sn at 2.46 and 2.49 Å (87° apart) and 4 K at 3.24 to 3.78 Å", "S3": "1 Sn at 2.34 Å and 5 K at 3.22 to 3.44 Å"}, "shortest_distances_of_other_pairs_Å": {"Sn–Sn": 3.39, "K–K": 3.91}, "lowest_mixture_of_other_formulas": [{"formula": "K6Sn2S7", "space_group": "P2_12_12_1", "share_of_atoms": 0.625, "formation_energy_eV_per_atom": -1.196, "structure_is_from": "the Materials Project"}, {"formula": "K2Sn2S5", "space_group": "C2/c", "share_of_atoms": 0.375, "formation_energy_eV_per_atom": -0.933, "structure_is_from": "the Materials Project"}], "energy_above_that_mixture_meV_per_atom": -6}, "notes_on_the_results": {"notes": ["Through its 4 S, Sn shares an edge with 1 Sn. That count leaves out K.", "Another structure of this formula, one built by analogy with a form of K₂SnTe₃, in space group Cmce, lies 6 meV per atom above the crystal.", "No moments survive from a start with parallel spins.", "The band gap is direct, at Γ. The valence bands are as high at a point near k = (0.01, 0.03, 0.2), to within 0.01 eV. Here k is in the reciprocal axes of the conventional cell."], "on_the_method": {"known_error": "On compounds with a large volume per atom in our tests, it missed measured formation enthalpies by 0.06 eV per atom and volumes by 1.7% on average. Its competing phases and elements may have used any of our builds. Put on one zero, their energies agreed within 0.13 meV per atom in nine of ten, but about one magnetic run in fifty ended in another state."}}, "run_times": {"relaxation_and_ground_state": ["The learned potential PET-MAD, first guess at the structure, which DFT may not use (12 atoms): 11 s on 4 vCPUs (AMD EPYC).", "r²SCAN+rVV10 single point, 2 runs (12 atoms): 7 s (36 k-points, spin-polarised) and 7 s (120 k-points) on 16 vCPUs (AMD EPYC).", "r²SCAN+rVV10 single point (12 atoms, 18 k-points): 10 s on 4 vCPUs (AMD EPYC).", "r²SCAN+rVV10 relaxation (12 atoms, 36 k-points, 7 steps): 12 s on 16 vCPUs (AMD EPYC).", "r²SCAN+rVV10 single point with band energies, 3 runs (12 atoms, 36 k-points): from 5 s (bands at 15 k-points) to 11 s (bands at 130 k-points) on 16 vCPUs, summing to 23 s.", "r²SCAN+rVV10 single point with band energies (12 atoms, 36 k-points, bands at 8 k-points): 16 s on 4 vCPUs (Intel Xeon).", "r²SCAN+rVV10+SOC single point with band energies (12 atoms, 18 k-points, bands at 13 k-points): 6 s on 16 vCPUs (AMD EPYC).", "Together these used 17 vCPU-minutes."]}}